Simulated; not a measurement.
{"formula": "LaIrIn4", "space_group": "Pmma", "property": "Bader charges", "method": {"name": "r²SCAN, with Bader's analysis of the density", "program": "our DFT code", "known_error": "In our tests on over 100 crystals, our DFT code's and VASP's mean charges of an element differed by 0.01 e in the median, and by about 0.3 e at most, in perchlorates, where our DFT code's match a calculation with all the electrons."}, "notes": ["Sites are numbered by element in the order of the structure's list, and are given only where an element's atoms differ by 0.05 e or more.", "A Bader charge is not an oxidation state: in a salt it's usually smaller, and in an alloy it also counts how the atoms share the space.", "Our own script averages the atoms' charges, and gives any maximum of the density on a bond between two like atoms of a non-metal or metalloid to those atoms.", "Electrons between the atoms, as in an electride, count as an atom's unless the density has a maximum there.", "The values leave out spin–orbit coupling."], "caution": "The crystal's structure or ground state is in some doubt; see the notes after the results.", "values": {"mean_charges_e": {"La": 1.39, "Ir": -1.44, "In": 0.01}, "charges_of_unlike_sites_e": {"In1": 0.28, "In2": -0.11, "In3": -0.06}, "mean_basin_volumes_Å3": {"La": 24.5, "Ir": 24.5, "In": 23.1}}, "structure": {"cell": {"a": 8.455, "b": 4.455, "c": 7.519}, "sites": [["La", "2e", 0.25, 0, 0.3901], ["Ir", "2e", 0.25, 0, 0.7943], ["In", "2a", 0, 0, 0], ["In", "2f", 0.25, 0.5, 0.0566], ["In", "4j", 0.0643, 0.5, 0.6866]], "relaxed_in": "r²SCAN", "starting_structure": "a calculated one from the Alexandria database"}, "ground_state": {"method": "r²SCAN", "program": "our DFT code", "energy_above_hull_meV_per_atom": 30, "magnetic_order": "none"}, "notes_on_the_results": {"notes": ["The remaining notes are on the crystal's structure and ground state.", "The crystal lies 30 meV per atom above another structure of this formula, one from Alexandria in space group Cmcm."]}, "run_times": {"this_property": ["Our DFT code, r²SCAN single point with Bader charges (12 atoms, 320 k-points): 16 s on 16 vCPUs (AMD EPYC)."]}}